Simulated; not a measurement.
{"material": "amorphous Al₆₅Si₃₅ oxide", "nominal_atomic_percent": {"Al": 24.3, "O": 62.62, "Si": 13.08}, "how_its_cells_were_made": "The learned potential PET-MAD-S 1.6 cooled 6 melts of about 99 atoms (starting temperature 3600 to 4100 K) at 80 to 91 K/ps, with its pressure corrected to DFT's, to 45% of their starting temperature, and then to 300 K in a few ps. VASP, in r²SCAN+rVV10 without spin, then relaxed each glass's atoms and volume at 0 K. Springs kept the hot anions from pairing. So fast a quench leaves more disorder than a real glass has, and the composition may really crystallise or unmix.", "cell": "Number 6 of 6. One cell's values scatter about the glass's.", "atoms_in_the_cell": {"Al": 24, "O": 62, "Si": 13}, "structure": {"method": "A learned potential's quench, last relaxed in r²SCAN+rVV10 by our DFT code.", "cubic_cell_side_angstrom": 10.494, "positions_angstrom": {"Al": [[7.35, 1.79, 6.37], [5.75, 5.72, 5.2], [2.21, 7.0, 8.87], [10.31, 2.23, 9.68], [3.77, 3.66, 4.38], [2.1, 1.7, 7.3], [5.66, 9.72, 8.48], [5.58, 4.22, 10.01], [4.07, 7.04, 2.59], [8.41, 4.19, 3.91], [0.14, 8.07, 6.68], [3.99, 1.85, 0.61], [0.13, 3.03, 2.45], [1.18, 5.51, 3.25], [8.07, 6.11, 6.48], [1.17, 4.44, 8.66], [0.9, 0.59, 1.06], [6.94, 2.09, 9.25], [1.79, 8.5, 4.36], [8.83, 8.69, 4.67], [2.54, 6.04, 5.92], [0.28, 9.1, 9.19], [10.04, 0.31, 6.01], [8.78, 0.14, 8.64]], "O": [[4.37, 1.02, 2.07], [8.5, 6.35, 9.4], [7.18, 8.67, 5.21], [4.8, 3.67, 3.02], [4.37, 10.4, 9.38], [7.34, 3.97, 9.62], [6.96, 0.34, 8.58], [1.96, 5.41, 7.46], [9.19, 7.33, 6.01], [8.64, 1.74, 9.54], [3.2, 3.44, 0.5], [3.17, 2.12, 4.76], [5.47, 2.41, 10.22], [8.95, 8.96, 9.64], [3.64, 2.49, 7.38], [4.93, 4.12, 5.75], [8.87, 0.31, 4.57], [8.92, 8.37, 3.0], [0.26, 2.22, 0.86], [6.19, 0.62, 5.85], [7.5, 5.34, 5.01], [5.4, 6.07, 3.44], [6.85, 1.05, 2.97], [2.21, 0.11, 7.99], [2.41, 4.92, 4.53], [8.87, 1.2, 7.04], [5.23, 9.7, 3.85], [1.13, 2.67, 8.44], [0.16, 0.3, 9.8], [10.05, 4.17, 9.49], [1.98, 5.5, 9.96], [1.02, 1.35, 5.83], [7.35, 7.53, 0.93], [10.07, 9.67, 7.54], [2.05, 8.77, 9.77], [0.04, 9.21, 5.18], [8.66, 4.78, 7.41], [0.54, 9.58, 1.85], [10.18, 4.51, 3.73], [1.62, 7.51, 5.88], [5.42, 5.16, 0.92], [6.2, 9.82, 1.24], [6.38, 6.55, 6.93], [2.52, 0.75, 0.22], [6.08, 8.34, 9.41], [2.91, 5.84, 1.99], [6.35, 2.69, 7.54], [1.18, 1.7, 3.06], [4.64, 7.8, 1.17], [0.57, 7.5, 8.34], [4.85, 4.58, 8.47], [10.01, 7.36, 0.81], [1.07, 4.43, 1.78], [7.8, 2.68, 4.9], [2.32, 10.14, 4.29], [9.03, 2.45, 2.83], [7.37, 4.44, 2.54], [4.26, 6.55, 5.92], [3.22, 7.72, 3.85], [5.21, 8.96, 6.8], [0.77, 7.28, 3.18], [3.83, 7.33, 8.33]], "Si": [[8.15, 1.5, 3.75], [2.42, 4.77, 0.9], [5.6, 0.12, 2.53], [5.94, 9.65, 5.31], [2.8, 10.21, 9.44], [1.96, 1.17, 4.38], [8.61, 4.8, 9.01], [10.28, 8.2, 2.2], [8.62, 7.57, 10.45], [4.89, 3.46, 7.31], [5.82, 4.77, 2.42], [5.99, 8.36, 0.55], [4.94, 7.32, 7.19]]}}, "density": {"method": "The volume that VASP's r²SCAN+rVV10 gave after the learned potential's quench.", "known_error": "It was 4% from the measured density (root mean square) in 45 oxide glasses and dense films.", "g_per_cm3": 2.88}, "thermal_conductivity": {"method": "Calculated by the harmonic theory of Allen and Feldman, in r²SCAN+rVV10 without spin, by our plane-wave PAW DFT code. That relaxed the cell's atoms again at its volume, to 0.003 eV/Å, and found its force constants by perturbation theory, at 500 eV and Γ. They were interpolated to 4×4×4 wavevectors, with the long-ranged forces of the Born charges. A mode's diffusivity sums its couplings to the others by the heat flux, and we gave that sum's delta function a Gaussian's standard deviation of 1.5 meV, which is four spacings of the lower half of the modes. The modes have Bose–Einstein statistics, and the structure is frozen at every temperature. Anharmonicity, the long free paths of sound waves, any electrons' heat and a film's interfaces are left out.", "known_error": "It usually reads low, and it failed its check on films. For about 55 bulk oxide glasses at room temperature, it gave a median 0.8 of the measured value, and 0.65 to 1.1 for eight in ten. About a quarter of those were measured as diffusivities, which we multiplied by our own heat capacities. For 19 oxide and nitride films the median was 0.8 too, but that range was 0.5 to 1.6, and it predicted the changes between one laboratory's films no better than assuming none. In–Zn and In–Ga–Zn oxides read 0.45 to 0.75, and no oxide of Hf or Zr could be checked. Other temperatures are nearly unchecked, and the cold values can be much lower still, as Si₃N₄'s was at 100 K.", "cautions": ["Some of these results are doubtful; see the notes after them."], "at_300_k_w_per_m_k": 1.25, "along_x_y_and_z_at_300_k_w_per_m_k": [1.29, 1.21, 1.25], "by_temperature_w_per_m_k": {"100 K": 0.526, "150 K": 0.795, "200 K": 0.994, "250 K": 1.14, "300 K": 1.25, "400 K": 1.39, "500 K": 1.47, "600 K": 1.52}, "notes_on_the_results": {"cautions": ["In this cell, some interpolated modes away from Γ are imaginary, and are left out.", "In this cell, halving or doubling the Gaussian changes the value at 100 K by 11%."]}}, "dielectric_response": {"method": "Perturbation theory in r²SCAN+rVV10 by our DFT code, on a shifted 2×2×2 mesh, with the ions' part from the harmonic modes at Γ. One soft mode can dominate that part in a cell.", "known_error": "These weren't themselves checked against measurements. In 356 oxide cells both constants were a median 2% above those of a method in VASP, whose static constant erred by about 25% against measured oxides. That one was 1.6 to 1.8 times too high for five of nine films with much La or Zr, and only 0.4 to 0.6 of the four highest measured constants, those of Nb₂O₅, SrTa₂O₆, LaLuO₃ and a bismuth borate.", "electronic_dielectric_constant": 2.61, "static_dielectric_constant": 9.94, "mean_born_charges_e": {"Al": 2.79, "O": -1.75, "Si": 3.19}}, "run_times": ["r²SCAN+rVV10 relaxation, perturbation theory with a field and Allen–Feldman sums in our DFT code (99 atoms): 343 s on 16 vCPUs (AMD EPYC)."]}